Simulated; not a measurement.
{"formula": "YAg3Zn2", "space_group": "P6_3/mmc", "property": "plasma frequency and Fermi velocity", "method": {"name": "r²SCAN", "program": "The DFT code and BoltzTraP2 26.3.1", "known_error": "In our tests on 28 metals, its plasma frequencies missed the measured ones by 13% in the median and were mostly too high, most of all in the magnets Fe and FeSn, at 1.7 and 2.6 times the measured."}, "notes": ["BoltzTraP2 interpolated the bands from 220 irreducible k-points. The sums over the Fermi surface are at 300 K, without spin–orbit coupling. The plasma frequency is Drude's, unscreened. All electrons are taken to have one mean free path λ, which isn't calculated. Correlations that make electrons heavier are left out."], "values": {"plasma_frequency_eV": 5.69, "rms_fermi_velocity_1e5_m_per_s": 7.34, "resistivity_times_mean_free_path_1e-16_ohm_m2": 11.7, "lowest_plasma_frequency_eV": 5.64, "highest_plasma_frequency_eV": 5.79, "resistivity_times_mean_free_path_along_best_axis_1e-16_ohm_m2": 11.3, "resistivity_times_mean_free_path_along_worst_axis_1e-16_ohm_m2": 11.9}, "structure": {"cell": {"a": 4.527, "c": 12.594}, "sites": [["Y", "2b", 0, 0, 0.25], ["Ag", "2a", 0, 0, 0], ["Ag", "4f", "1/3", "2/3", 0.1009], ["Zn", "4f", "1/3", "2/3", 0.6181]], "relaxed_in": "r²SCAN", "starting_structure": "a calculated one from the Alexandria database"}, "ground_state": {"method": "r²SCAN", "program": "dft", "energy_above_hull_meV_per_atom": 61, "magnetic_order": "none"}, "notes_on_the_results": {"notes": ["The plasma frequency is 5.64 eV in the ab plane and 5.79 along c, with a root mean square of 5.69. On their own k-mesh, these sums have 0.43 states per eV and atom at the Fermi level.", "The resistivity times λ is 11.9 × 10⁻¹⁶ Ω m² in the ab plane and 11.3 along c, with a harmonic mean of 11.7."]}, "run_times": {"this_property": ["r²SCAN single point with band energies (12 atoms, 324 k-points, bands at 42 k-points): 30 s on 4 vCPUs (Intel Xeon).", "r²SCAN single point with band energies, 4 runs (12 atoms, 324 k-points): from 11 s (bands at 108 k-points) to 18 s (bands at 220 k-points) on 16 vCPUs, summing to 58 s.", "BoltzTraP2, band interpolation and Boltzmann transport, 3 runs (12 atoms, 9 bands): from 7 s (42 irreducible k-points) to 9 s (220 irreducible k-points) on 4 vCPUs (AMD EPYC), summing to 24 s.", "Together these used 19 vCPU-minutes."]}}